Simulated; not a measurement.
{"formula": "YMn2Si2", "space_group": "I4/mmm", "property": "plasma frequency and Fermi velocity", "method": {"name": "r²SCAN", "program": "The DFT code and BoltzTraP2 26.3.1", "known_error": "In our tests on 28 metals, its plasma frequencies missed the measured ones by 13% in the median and were mostly too high, most of all in the magnets Fe and FeSn, at 1.7 and 2.6 times the measured."}, "notes": ["BoltzTraP2 interpolated the bands from 140 irreducible k-points. The sums over the Fermi surface are at 300 K, without spin–orbit coupling. The plasma frequency is Drude's, unscreened. All electrons are taken to have one mean free path λ, which isn't calculated. Correlations that make electrons heavier are left out.", "These are the figures of the magnetic order that is given, and can change much with that order.", "The remaining notes are on the crystal's structure and ground state.", "r²SCAN can give a metal moments that are too large, or that the real one lacks, and can choose the wrong order."], "structure": {"cell": {"a": 3.882, "c": 10.485}, "sites": [["Y", "2a", 0, 0, 0], ["Mn", "4d", 0, 0.5, 0.25], ["Si", "4e", 0, 0, 0.3821]], "relaxed_in": "r²SCAN", "starting_structure": "a calculated one from the Materials Project"}, "values": {"plasma_frequency_eV": 3.32, "rms_fermi_velocity_1e5_m_per_s": 4.25, "resistivity_times_mean_free_path_1e-16_ohm_m2": 19.2, "lowest_plasma_frequency_eV": 3.19, "highest_plasma_frequency_eV": 3.57, "resistivity_times_mean_free_path_along_best_axis_1e-16_ohm_m2": 18.0, "resistivity_times_mean_free_path_along_worst_axis_1e-16_ohm_m2": 19.9}, "ground_state": {"method": "r²SCAN", "program": "dft", "energy_above_hull_meV_per_atom": 0, "magnetic_order": "antiferromagnetic"}, "notes_on_the_results": {"notes": ["The plasma frequency is 3.19 eV in the ab plane and 3.57 along c, with a root mean square of 3.32.", "The resistivity times λ is 19.9 × 10⁻¹⁶ Ω m² in the ab plane and 18.0 along c, with a harmonic mean of 19.2."]}, "run_times": {"this_property": ["r²SCAN single point with band energies, 3 runs (10 atoms, 588 k-points, spin-polarised): from 7 s (bands at 56 k-points) to 14 s (bands at 320 k-points) on 16 vCPUs (AMD EPYC), summing to 29 s.", "BoltzTraP2, band interpolation and Boltzmann transport, 2 runs (10 atoms, 12 bands): 4 s (56 irreducible k-points) and 4 s (140 irreducible k-points) on 4 vCPUs (Intel Xeon).", "Together these used 8.3 vCPU-minutes."]}}